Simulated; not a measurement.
{"series": "Loss of F from BFₙ(OH)₃₋ₙ as a radical, in the gas", "what_changes": "the number of F ligands, n", "about": "These values are gathered from the members' own records, and the series may have further members that aren't given here. A pair of members is compared in the methods that have both. The methods disagree on it if two put it in opposite orders, each by more than any stated margin, and it's otherwise too close to tell if one is within that margin. Signs are counted likewise. A percentage is null where the mean size is within the margin. Agreement between methods doesn't show that they're right.", "quantities": [{"quantity": "the reaction's enthalpy at 298 K, in kJ/mol", "methods_and_checks": ["Single points, in Gaussian bases, on PBE0-D3(BJ) structures, with shared vibrational and spin–orbit terms. CCSD(T) is in a triple-zeta basis, with MP2's correction to quadruple zeta. A member may never have been made. The check that follows covers only the members that are marked as within it. On 36 measured main-group bond enthalpies (nearly all to H, halogens or alkyls, and none of them to Ga or In), ωB97M-V is off by a mean of 10 kJ/mol (3.1%), and passes the marks that were set beforehand."], "members": [{"member": "BF(OH)2", "ωB97M-V": 705.2, "PBE0-D3(BJ)": 683.0, "r²SCAN-D4": 684.5, "ωB97M(2)": 698.9, "CCSD(T)": 701.6}, {"member": "BF2(OH)", "ωB97M-V": 707.7, "PBE0-D3(BJ)": 685.7, "r²SCAN-D4": 687.1, "ωB97M(2)": 700.9, "CCSD(T)": 704.6}, {"member": "BF3", "ωB97M-V": 712.7, "PBE0-D3(BJ)": 691.0, "r²SCAN-D4": 692.6, "ωB97M(2)": 705.4, "CCSD(T)": 710.5}], "agreement": {"margin": 4.0, "all methods": {"on_each_member's_sign": {"agree": 3, "disagree": 0}, "on_each_pair's_order": {"agree": 2, "disagree": 0, "too_close_to_tell": 1}}, "PBE0-D3(BJ) against ωB97M-V": {"on_each_member's_sign": {"agree": 3, "disagree": 0}, "on_each_pair's_order": {"agree": 2, "disagree": 0, "too_close_to_tell": 1}, "mean_difference": -22.0, "mean_absolute_difference_as_percent_of_the_mean_size": 3.1, "mean_absolute_difference_in_changes_between_members_as_percent_of_their_mean_size": 6.7}, "r²SCAN-D4 against ωB97M-V": {"on_each_member's_sign": {"agree": 3, "disagree": 0}, "on_each_pair's_order": {"agree": 2, "disagree": 0, "too_close_to_tell": 1}, "mean_difference": -20.5, "mean_absolute_difference_as_percent_of_the_mean_size": 2.9, "mean_absolute_difference_in_changes_between_members_as_percent_of_their_mean_size": 8.0}, "ωB97M(2) against ωB97M-V": {"on_each_member's_sign": {"agree": 3, "disagree": 0}, "on_each_pair's_order": {"agree": 2, "disagree": 0, "too_close_to_tell": 1}, "mean_difference": -6.8, "mean_absolute_difference_as_percent_of_the_mean_size": 1.0, "mean_absolute_difference_in_changes_between_members_as_percent_of_their_mean_size": 13.3}, "CCSD(T) against ωB97M-V": {"on_each_member's_sign": {"agree": 3, "disagree": 0}, "on_each_pair's_order": {"agree": 2, "disagree": 0, "too_close_to_tell": 1}, "mean_difference": -2.97, "mean_absolute_difference_as_percent_of_the_mean_size": 0.4, "mean_absolute_difference_in_changes_between_members_as_percent_of_their_mean_size": 18.7}}}, {"quantity": "the length of the bond that breaks, in Å", "methods_and_checks": ["Relaxed in PBE0-D3(BJ), in the DFT code. On 33 measured gas-phase bond lengths, PBE0-D3(BJ) is off by a mean of 0.009 Å (0.5%), and passes the marks that were set beforehand."], "members": [{"member": "BF(OH)2", "PBE0-D3(BJ)": 1.333}, {"member": "BF2(OH)", "PBE0-D3(BJ)": 1.327}, {"member": "BF3", "PBE0-D3(BJ)": 1.311}]}]}